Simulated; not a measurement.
{"what": "Modifying a surface, as before an etch: O replaced by 2 F, on bare α-Al₂O₃(0001)", "coverage": "14 exchanges in the cell, which is 10.2 per nm², or 2 for each (1×1) cell of the unreconstructed face", "series": "The coverage changes, through 1, 4, 7, 10 and 14 in the cell.", "method": "Plane-wave PAW DFT in our DFT code, with a smooth cutoff centred on 570 eV, a Γ-centred 2×2 mesh, a dipole correction, and Gaussian smearing of 0.02 eV, extrapolated to zero. Slabs and gases were relaxed in r²SCAN+rVV10. RPBE, rev-vdW-DF2 and HSE06 are single points on the r²SCAN+rVV10 structures and lattice, and of those only rev-vdW-DF2 has dispersion. The cell keeps the untreated lattice, so a modified layer can be strained. Energies have no zero-point, thermal or spin–orbit terms, and none is a barrier. Each slab's energy had a search for lower electronic states, spin-polarised ones included (a lighter one in HSE06). Each gas is the lowest of a few shapes, in each functional's own lowest spin, which needn't be the measured ground state.", "starting_surface": "Al₅₆O₈₄, over 137.0 Å². The slab was cut from the bulk crystal, with 4 Al–O₃–Al layers, of which the lowest is held. Its back is bare and relaxed.", "search": "Basin hopping with short anneals, on the learned potentials PET-MAD-XS and PET-MAD-S (1.6), which have no spin, tried 45,168 structures, with the added atoms on the surface, in its bonds and beneath it. From the lowest, 400 more were tried on another learned potential. The lowest structures at a lower coverage (repeated at other sites) and at a neighbouring coverage (after a further search) were also tried here, first on a learned potential. The structure shown was missed by this coverage's own search, and found by a further search from a neighbouring coverage's lowest. The surface's own atoms could move, but none was added or lost beyond the exchange, which fixes only the net composition. A structure didn't count if a molecule had come off, if two like added atoms had bonded, if one lay among the held atoms, or if it stood over 6 Å above the starting top. DFT calculated 23 of them and relaxed 16, with PET-MAD-S choosing the optimiser's steps. The lowest in this cell needn't be the real surface's form, nor one that it can reach.", "known_errors": "This surface's values haven't been checked against measurements. On elemental metals, r²SCAN+rVV10 overbound 14 measured adatoms by a mean 12% of their bonds (0.41 eV), and RPBE erred by 5%. Against nine measured enthalpies of reactions among main-group gases, the bare electronic energies were off by a mean 2% (0.16 eV) in r²SCAN+rVV10, 8% in RPBE, 5% in rev-vdW-DF2 and 2% in HSE06. Against four of tungsten's fluorides, which also lack spin–orbit coupling, r²SCAN+rVV10 overbound by a mean 7% (0.9 eV). Removal energies haven't been checked against measurements, and aren't etch rates. They can jump by several eV between coverages, with how well the hole heals. Of about 1,600 whose remaining atoms another calculation also reached, a fifth were over 10% lower with the rest in its lowest known form. RPBE's removal energies can be far below the others'. In one test each on Si, TiN and HfO₂, relaxing the slabs in RPBE at its own volume raised them by 1, 5 and 19% (up to 0.65 eV), which closed under a fifth of that difference. A second search, twice as hard and from another seed, ended over 0.05 eV a cell above or below the first in 3 of 78 plain overlayers, and in 33 of 76 rebuilt layers. Those 33 differed by a median 3% of the mean reaction energy (0.04 eV), and four by over 10%. On the same structures and one k-point, VASP differed from our DFT code by a mean 0.7% in both 173 reaction energies (0.01 eV) and 100 removal energies (0.03 eV). Lower structures can still have been missed. A rebuilt layer's shift of levels depends on the structure that its search ended in, which all the methods share. In 76 such layers a second search moved it by a mean 22% (0.24 eV) in r²SCAN+rVV10, and by up to 2 eV, with a change of sign. It moved 78 plain overlayers' shifts by a mean 4%, and seven of those by 0.05 to 0.5 eV.", "lowest_structure_in_r²SCAN+rVV10": "Back bonds broken in the cell, besides those of the atoms that were exchanged: 1. Added atoms that lie beneath a neighbour: 6. Atoms other than H, N, O, S and halogens that lie over 1.2 Å from the starting places that they best match: 5 Al (up to 5.0 Å; 3 lifted by over 1.5 Å, and at most 2.9). New bonds among the surface's own atoms: 4 Al–O.", "reaction_energies_eV (negative is downhill)": [{"reaction": "O(surface) + 2 HF(g) → 2 F(surface) + H₂O(g)", "mean_from_the_starting_surface": {"r²SCAN+rVV10": -2.15, "RPBE": -1.79, "rev-vdW-DF2": -1.93, "HSE06": -1.93}, "methods_on_its_sign": "they agree", "mean_from_10_to_14_in_the_cell": {"r²SCAN+rVV10": -1.34, "RPBE": -1.16, "rev-vdW-DF2": -1.17, "HSE06": -1.2}}, {"reaction": "O(surface) + F₂(g) → 2 F(surface) + 1/2 O₂(g)", "mean_from_the_starting_surface": {"r²SCAN+rVV10": -5.29, "RPBE": -4.83, "rev-vdW-DF2": -4.93, "HSE06": -5.13}, "methods_on_its_sign": "they agree"}], "taking_off_an_atom": {"about": "The energy to take one atom of the surface into the gas, alone or with ligands from within 5 Å. PET-MAD-S ranked up to 12 unlike atoms that have enough within that reach, mostly with only their own and the nearest others, and DFT relaxed what the easiest of those left behind. That had no further search, so each value is an upper bound on its reaction's energy in this cell. A lone atom was taken from a modified site. Bonds and moves are net changes, since a like atom can drop into the hole. Only these products were tried.", "from_this_surface": [{"leaves_as": "AlF₃(g)", "its_unpaired_electrons_in_r²SCAN+rVV10": 0, "energy_eV": {"r²SCAN+rVV10": 3.9, "RPBE": 2.3, "rev-vdW-DF2": 3.27, "HSE06": 3.17}, "methods_on_the_sign": "they agree", "bonds_cut": {"Al–F": 4}, "its_ligands": "It had 3 of its 3 ligands already.", "atoms_tried": 10, "largest_move_of_the_rest_Å": 1.14, "with_the_rest_in_its_lowest_known_form": {"about": "Another calculation reached a lower structure of the remaining atoms, by taking AlF₃ off the surface with O replaced by 2 F (14 in the cell), in another structure of that surface. Getting there from this one may take several hops, which weren't calculated.", "energy_eV": {"r²SCAN+rVV10": 3.05, "RPBE": 1.95, "rev-vdW-DF2": 2.65, "HSE06": 2.53}}}]}, "the_modified_layer": {"about": "All in r²SCAN+rVV10, as means over each group. For the surface's own atoms, two numbers are the values before and after the modification. Bonds are judged by distance. A back bond joins two of the starting surface's atoms, other than H and terminal groups, and counts as broken once it's 25% longer or another atom has gone into it. ICOHP (more negative for a stronger covalent bond, and not a bond energy) and the bond order ICOBI come from our DFT code's own, still provisional projection, and compare only between bonds of the same elements. Bader's charges are left out where their basins are in doubt. Löwdin's depend on the projection, and show only trends.", "added_atoms": [{"atoms": "18 F, bonded to 2 Al", "height_over_those_Å": 0.83, "Bader_charge_e": -0.89, "Löwdin_charge_e": -0.46, "F–Al": {"length_Å": 1.812, "range_Å": [1.75, 1.95], "ICOHP_eV": -5.16, "ICOBI": 0.37}}, {"atoms": "4 F, bonded to 1 Al", "height_over_those_Å": 1.21, "Bader_charge_e": -0.87, "Löwdin_charge_e": -0.53, "F–Al": {"length_Å": 1.633, "ICOHP_eV": -7.92, "ICOBI": 0.67}}, {"atoms": "4 F, bonded to 2 Al, with at least one of those over 0.6 Å above it", "height_over_those_Å": 0.04, "Bader_charge_e": -0.89, "Löwdin_charge_e": -0.47, "F–Al": {"length_Å": 1.807, "range_Å": [1.74, 1.87], "ICOHP_eV": -5.15, "ICOBI": 0.38}}, {"atoms": "2 F, bonded to 3 Al, with at least one of those over 0.6 Å above it", "height_over_those_Å": 0.35, "Bader_charge_e": -0.92, "Löwdin_charge_e": -0.43, "F–Al": {"length_Å": 1.962, "range_Å": [1.84, 2.07], "ICOHP_eV": -3.69, "ICOBI": 0.26}}], "lowest_and_highest_added_atom_over_the_starting_top_Å": [-0.25, 4.54], "mean_distance_to_the_nearest_like_added_atom_Å": {"F": 2.51}, "the_surface's_atoms": [{"atoms": "4 Al, bonded to 1 F of the added atoms", "rise_Å": -0.11, "Bader_charge_e": [2.6, 2.6], "change_of_Löwdin_charge_e": 0.04, "back_bonds_an_atom": {"before": 6.0, "kept": 5.0, "lost_in_the_exchange": 1.0}, "kept_back_bonds": {"to": "O", "length_Å": [1.902, 1.897], "ICOHP_eV": [-4.73, -4.79], "ICOBI": [0.389, 0.404]}}, {"atoms": "7 Al, bonded to 2 F of the added atoms", "rise_Å": 0.06, "Bader_charge_e": [2.59, 2.61], "change_of_Löwdin_charge_e": 0.08, "back_bonds_an_atom": {"before": 5.6, "kept": 3.9, "lost_in_the_exchange": 1.7}, "kept_back_bonds": {"to": "O", "length_Å": [1.891, 1.894], "ICOHP_eV": [-4.85, -4.82], "ICOBI": [0.416, 0.412]}}, {"atoms": "5 Al, bonded to 3 F of the added atoms", "rise_Å": 0.17, "Bader_charge_e": [2.59, 2.62], "change_of_Löwdin_charge_e": 0.11, "back_bonds_an_atom": {"before": 5.4, "kept": 2.6, "lost_in_the_exchange": 2.8, "new": {"O": 0.2}}, "kept_back_bonds": {"to": "O", "length_Å": [1.921, 1.879], "ICOHP_eV": [-4.56, -4.88], "ICOBI": [0.391, 0.414]}}, {"atoms": "1 lifted Al, bonded to 3 F of the added atoms", "rise_Å": 1.58, "Bader_charge_e": [2.55, 2.62], "change_of_Löwdin_charge_e": 0.12, "back_bonds_an_atom": {"before": 3.0, "kept": 0.0, "lost_in_the_exchange": 3.0, "new": {"O": 1.0}}}, {"atoms": "2 Al, bonded to 4 F of the added atoms", "rise_Å": 0.96, "Bader_charge_e": [2.55, 2.63], "change_of_Löwdin_charge_e": 0.0, "back_bonds_an_atom": {"before": 3.0, "kept": 1.0, "broken": 0.5, "lost_in_the_exchange": 1.5, "new": {"O": 1.0}}, "kept_back_bonds": {"to": "O", "length_Å": [1.687, 1.856], "ICOHP_eV": [-6.94, -5.5], "ICOBI": [0.701, 0.491]}}, {"atoms": "2 lifted Al, bonded to 5 F of the added atoms", "rise_Å": 2.91, "Bader_charge_e": [2.55, 2.64], "change_of_Löwdin_charge_e": 0.15, "back_bonds_an_atom": {"before": 3.0, "kept": 0.0, "lost_in_the_exchange": 3.0}}], "broken_back_bonds_in_the_cell": 1}, "levels_eV": {"about": "The edges are the highest filled and lowest empty levels on the mesh, from the vacuum over the top face. The whole slab's are often states of its untreated back, so the upper half's take only levels with a third or more of their weight above about the starting slab's middle, and can jump by 1 eV or more as a level crosses that share. They are a thin slab's, which may be surface states, and aren't the bulk's ionisation energy or electron affinity.", "edges": {"r²SCAN+rVV10": {"before": {"whole_slab": [-6.65, -1.29], "upper_half": [-6.65, -1.29]}, "after": {"whole_slab": [-9.61, -4.35], "upper_half": [-9.61, -2.72]}}, "HSE06": {"before": {"whole_slab": [-7.37, -1.19], "upper_half": [-7.37, -1.19]}, "after": {"whole_slab": [-10.57, -4.42], "upper_half": [-10.57, -2.43]}}}, "rise_of_the_vacuum_level_over_the_held_atoms'_potential": {"r²SCAN+rVV10": 3.16, "RPBE": 3.1, "rev-vdW-DF2": 3.01, "HSE06": 3.31}}, "other_structures": {"others_that_r²SCAN+rVV10_relaxed_to_within_0.01_to_0.2_eV_a_cell": 4, "some_with_other_sites_or_bonds (which needn't be the next lowest)": [{"r²SCAN+rVV10_energy_above_this_one_eV_a_cell": 0.09, "added_atoms": "20 F bonded to 2 Al; 4 F bonded to 1 Al; 3 F bonded to 3 Al, with at least one of those over 0.6 Å above it; 1 F bonded to 2 Al, with at least one of those over 0.6 Å above it. Broken bonds of the surface's own: 1. New ones: 3."}]}, "structure": {"about": "Relaxed in r²SCAN+rVV10, in Cartesian Å, and without its 63 deepest atoms.", "cell": [[12.576, 0.0, 0.0], [-6.288, 10.891, 0.0], [0.0, 0.0, 26.0]], "added": ["F 9.31 4.06 13.30", "F 5.78 5.23 13.18", "F 7.23 3.53 11.52", "F 7.96 5.66 11.41", "F -1.56 7.81 11.05", "F -2.22 5.10 11.04", "F 10.92 0.30 11.01", "F 9.58 2.73 10.88", "F 0.36 5.85 10.75", "F 5.68 6.52 10.72", "F 3.01 6.08 10.70", "F 1.82 3.58 10.67", "F -0.43 2.67 10.64", "F 4.94 4.38 10.63", "F 1.58 6.62 8.59", "F 2.19 9.23 8.57", "F 8.67 5.89 8.56", "F -2.29 10.83 8.56", "F 6.04 5.19 8.55", "F -0.30 9.04 8.55", "F -1.90 3.57 8.55", "F 7.06 0.42 8.55", "F 5.24 9.72 8.54", "F -2.87 8.21 8.52", "F -4.78 10.50 8.52", "F 5.13 2.82 8.52", "F 7.56 3.09 8.51", "F 6.76 7.71 8.51"], "others": ["Al 8.94 4.15 11.71", "Al 6.26 5.07 11.63", "Al -1.28 6.38 10.34", "Al 10.75 1.61 10.03", "Al 1.76 5.15 9.88", "Al 4.45 5.85 9.57", "Al 0.88 2.60 9.38", "O 3.17 4.74 8.63", "O -1.37 6.17 8.63", "O 9.70 1.33 8.63", "O -0.40 1.51 8.62", "O 0.69 4.29 8.60", "O 2.37 2.02 8.60", "O 4.23 7.29 8.56", "Al 3.55 3.12 7.81", "Al 8.18 1.56 7.80", "Al 2.74 7.79 7.73", "Al -1.82 9.37 7.72", "Al 6.27 10.87 7.72", "Al -0.86 4.72 7.71", "Al 7.22 6.26 7.65", "Al 2.66 0.57 7.44", "Al 5.36 8.26 7.44", "Al -2.65 6.75 7.41", "Al 0.90 9.87 7.40", "Al 10.79 2.06 7.32", "Al 6.28 3.57 7.29", "Al 1.83 5.15 7.20", "O 3.87 1.69 6.50", "O 1.31 8.25 6.49", "O 7.46 4.78 6.49", "O 8.38 0.11 6.49", "O -0.68 10.31 6.48", "O 3.80 8.74 6.48", "O 4.70 4.10 6.47", "O -3.19 9.84 6.47", "O -1.51 7.91 6.47", "O 6.56 9.43 6.47", "O -2.28 5.15 6.47", "O -0.60 3.24 6.46", "O 6.70 2.01 6.46", "O 8.33 7.18 6.46", "O 9.20 2.54 6.45", "O 0.23 5.64 6.45", "O 11.20 0.47 6.45", "O 1.10 0.95 6.45", "O 5.82 6.70 6.44", "O 2.22 3.58 6.42", "O 2.96 6.35 6.42", "Al -4.49 8.83 5.64", "Al 5.38 1.03 5.63", "Al 3.59 10.37 5.62", "Al 8.99 4.16 5.62", "Al 0.00 7.29 5.61", "Al 4.50 5.71 5.60", "Al 0.90 2.56 5.59", "Al 8.08 1.55 5.17", "Al 3.60 3.10 5.17", "Al -1.80 9.34 5.16", "Al 6.29 10.87 5.15", "Al 2.69 7.79 5.15", "Al -0.90 4.67 5.14", "Al 7.19 6.24 5.12"]}, "run_times": ["r²SCAN+rVV10 relaxation of the starting surface in our DFT code, with other functionals' single points (140 atoms): 652 s on 16 vCPUs (AMD EPYC).", "r²SCAN+rVV10 relaxations of a gas in our DFT code, with other functionals' single points, 5 runs (2 to 4 atoms): 85 to 1,851 s each on 8 vCPUs (AMD EPYC).", "relaxations with the treatment undone, on the learned potential PET-MAD-S (1.6): 122 s on 16 vCPUs (AMD EPYC 9755).", "HSE06 single points in our DFT code, from r²SCAN+rVV10's states (140 atoms): 32 s on one H200.", "basin hopping on the learned potentials PET-MAD-XS and PET-MAD-S (1.6), 4 runs (154 atoms): 8,440 to 13,234 s each on 16 vCPUs (AMD EPYC).", "random changes to structures, with no calculation, 2 runs: 10 to 15 s each on 4 vCPUs (Intel Xeon).", "relaxations with a learned potential, and not DFT, 5 runs (154 atoms): 4 to 36 s each on one shared H100.", "r²SCAN+rVV10 relaxations of a coverage's candidates in our DFT code, with other functionals' single points, 2 runs (154 atoms): 1,263 to 1,624 s each on 16 vCPUs (AMD EPYC, Intel Xeon 6975P-C).", "r²SCAN+rVV10 relaxations of the surfaces that products leave behind, in our DFT code, with other functionals' single points (150 atoms): 1,447 s on 16 vCPUs (Intel Xeon 6975P-C).", "HSE06 single points in our DFT code, from r²SCAN+rVV10's states (154 atoms): 60 s on one H100."]}